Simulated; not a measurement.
{"about": "The threshold displacement energy is the least kinetic energy that one atom of a crystal has to be given for a defect to be left behind. It decides which ions and electrons damage the crystal in plasma etching, ion implantation and electron microscopy, and it depends strongly on the direction of the kick.", "case": "O, bonded to 4 Hf, in HfO2 (monoclinic baddeleyite structure), kicked in one direction (random direction 5, along [0.17 −1 0.28], 30° from pointing at a bonded neighbour)", "series": ["Displacing O, bonded to 4 Hf, in HfO2 (monoclinic baddeleyite structure), as the kick's direction (indexed in axes of about 5.1, 5.2 and 5.3 Å, with β = 99°) changes", "Displacing an atom X, bonded to 4 A, in crystals AX2 of the monoclinic baddeleyite structure, with the kick's direction fixed (random direction 5, along [0.17 −1 0.28], 30° from pointing at a bonded neighbour), as the crystal changes"], "method": "Born–Oppenheimer molecular dynamics in r²SCAN, in VASP (plane waves to 400 eV, the PAW files Hf_pv, O_GW_new, the Γ point alone, no spin, and Gaussian smearing of 0.1 eV), in a cell of 192 atoms at the lattice constants of r²SCAN. One atom of the relaxed crystal is given the kick, and our own velocity Verlet integrator moves the atoms on VASP's forces. Friction on the half of the atoms that lie farthest from the kick stands in for the rest of the crystal. A trajectory ends once every atom is back on a site of its own element, though not necessarily its first one, or once the damage has stopped changing. What is left is then relaxed, and counts as damage if an atom is still out of place and the cell lies over 0.5 eV above the perfect one. The kick is raised in strides of 20%, or more while no atom gets far, and the first stride that leaves damage is halved. Where an atom first went over 1.8 bonds and came back, at under two thirds of the threshold, the kicks 9.5% on either side are tried too.", "limits": "The nuclei are classical and start at rest, with no thermal or zero-point motion, which would blur the threshold. The electrons stay in their lowest state without spin, so excited states and doping play no part. The cell as a whole is neutral, though a vacancy and an interstitial in it can take opposite charges. Damage counts as lasting if it's still there at the end, however small the barrier to its healing, so much of it may not survive at room temperature. A stronger kick doesn't always leave more damage, and a narrow window of damage can be missed between the kicks that were tried, or below them.", "tests_of_the_method": "The cell's size, the friction and the rules for ending a trajectory were tested without DFT, on 180 thresholds in eight classical models of Si, diamond, SiC, GaN, CdTe, quartz and MgO, against longer runs in cells of about 4,000 atoms with no friction, and with the damage relaxed in both. Of the thresholds for any damage, 60% were the same and 86% within 20%, but 8% differed by over a factor of 1.5, and those for a vacancy and an interstitial did about as well. In the same models a search in steps of 9.5% found a lower window of damage in a tenth of the cases, a median 30% lower. The PAW files' errors at short range are from two free atoms' energy in r²SCAN, in VASP at 400 eV, less that with all electrons, in PySCF. Of 24 relaxed vacancy–interstitial pairs that were drawn at random (in Al2O3, AlN, GaAs, Ge, MgO, Si3N4, SiC, SiGe, SiO2), and run for 0.5 ps at about 250 K, 24 lasted. ", "lab_check": "In oxides this method missed its check against measurements. It sets r²SCAN's least threshold for a vacancy and an interstitial, over 10 to 16 directions, against one study's least threshold for each atom, as measured by irradiation with electrons: Al in Al2O3, 16.4 against 18 eV (−9%, Radiation Effects 74, 181 (1983)); O in Al2O3, 21.6 against 76 eV (−72%, Radiation Effects 74, 181 (1983)); O in MgO, 19.7 against 49 eV (−60%, J. Chem. Phys. 90, 807 (1989)). Other measurements for O in Al2O3 run from 40 to 90 eV. The median error is 60%, against a pass mark of 25%. Of the 3 pairs whose measured values differ by a factor of 1.5 or more, 3 are in the right order, against a mark of 80%, and the error in their log ratios is 81% of those ratios' size, against a mark of 50%. That is 3 of the 6 atoms that were planned, and the rest were left out for their cost and their little use in chips. Our damage may be among any element and has to last only a picosecond or less, whereas a measurement is put down to one element, and sees only defects that last far longer. The cause of the miss isn't known. These lowest pairs were each run for 0.5 ps at about 280 K and at 890 K. That of O in Al2O3 healed in one of its two runs, but the next lowest, at 23.7 eV, lasted, as did the other two.", "crystal_in_r²SCAN": {"name": "HfO2 (monoclinic baddeleyite structure)", "axes_in_which_directions_are_indexed_Å": {"a": [5.091, 0.0, -0.01], "b": [0.0, 5.159, 0.0], "c": [-0.857, 0.0, 5.198]}, "volume_per_atom_Å³": 11.37, "masses_Da": {"Hf": 178.49, "O": 16.0}, "shortest_distance_between_the_supercell's_images_Å": 13.4, "the_struck_atom's_bonds_Å": {"Hf": [2.13, 2.15, 2.23, 2.24]}, "the_struck_atom's_Bader_charge": -1.35, "mean_Bader_charges": {"Hf": 2.63, "O": -1.32}}, "direction": {"name": "random direction 5, along [0.17 −1 0.28], 30° from pointing at a bonded neighbour", "unit_vector": [0.117, -0.956, 0.268], "atoms_near_its_line": [{"element": "Hf", "ahead_Å": 1.85, "aside_Å": 1.05}, {"element": "O", "ahead_Å": 2.27, "aside_Å": 1.17}, {"element": "O", "ahead_Å": 3.0, "aside_Å": 2.05}, {"element": "O", "ahead_Å": 3.24, "aside_Å": 1.44}, {"element": "Hf", "ahead_Å": 3.95, "aside_Å": 2.05}, {"element": "O", "ahead_Å": 4.93, "aside_Å": 1.51}]}, "threshold_displacement_energy_in_r²SCAN": {"for_any_lasting_damage": {"eV": 34.2, "between_eV": [32.6, 35.7]}, "for_a_vacancy_and_an_interstitial": {"eV": 34.2, "between_eV": [32.6, 35.7]}, "about": "Each is the middle of the two kicks that it lies between. The second needs an empty site: one that is left over when as many sites as possible are each given an atom of their own, within 0.8 of their shortest bond, or 0.65 for an atom of another element that has a nearer site. The second is usually sought up to three times the first, or 153 eV. The first also counts switched bonds and swapped atoms, if they cost over 0.5 eV. Either counts damage among any of the crystal's elements, and not only the struck one."}, "kicks_tried_in_r²SCAN": [{"kick_eV": 11.9, "outcome": "no damage: the crystal healed", "farthest_move_of_the_struck_atom_Å": 0.98, "most_kinetic_energy_of_another_atom_eV": 2.3, "fs": 60, "steps": 33, "drift_in_energy_as_percent_of_the_kick": 0.9}, {"kick_eV": 17.2, "outcome": "no damage: the crystal healed", "farthest_move_of_the_struck_atom_Å": 1.22, "most_kinetic_energy_of_another_atom_eV": 3.9, "fs": 84, "steps": 44, "drift_in_energy_as_percent_of_the_kick": 0.6}, {"kick_eV": 24.8, "outcome": "no damage: the crystal healed", "farthest_move_of_the_struck_atom_Å": 1.93, "most_kinetic_energy_of_another_atom_eV": 6.3, "fs": 265, "steps": 101, "drift_in_energy_as_percent_of_the_kick": 1.2}, {"kick_eV": 29.7, "outcome": "no damage: the crystal healed", "farthest_move_of_the_struck_atom_Å": 2.35, "most_kinetic_energy_of_another_atom_eV": 6.9, "fs": 165, "steps": 84, "drift_in_energy_as_percent_of_the_kick": 0.5}, {"kick_eV": 32.6, "outcome": "no damage: the crystal healed", "farthest_move_of_the_struck_atom_Å": 2.61, "most_kinetic_energy_of_another_atom_eV": 6.5, "fs": 399, "steps": 159, "drift_in_energy_as_percent_of_the_kick": 0.7}, {"kick_eV": 35.7, "outcome": "damage (empty sites: 1 O; atoms between sites or sharing one: 2 O)", "farthest_move_of_the_struck_atom_Å": 2.82, "most_kinetic_energy_of_another_atom_eV": 7.6, "stored_energy_eV": 5.56, "fs": 615, "steps": 219, "drift_in_energy_as_percent_of_the_kick": 1.4}], "course_of_the_weakest_damaging_kick_in_r²SCAN": {"kick_eV": 35.7, "columns": ["fs", "the struck atom's distance from its site, Å", "its kinetic energy, eV", "the cell's potential energy, eV"], "rows": [[2.71, 0.55, 32.09, 3.58], [3.81, 0.76, 27.57, 8.03], [5.53, 1.05, 17.92, 17.24], [8.27, 1.35, 14.79, 17.29], [12.26, 1.71, 15.63, 12.32], [19.14, 2.33, 7.65, 17.45], [27.34, 2.82, 0.14, 21.34], [41.64, 2.43, 2.06, 20.14], [61.53, 2.35, 1.19, 21.39], [93.53, 2.12, 0.37, 24.08], [139.62, 1.3, 0.62, 19.47], [208.91, 0.89, 0.16, 18.54], [315.08, 0.23, 0.14, 17.52], [468.82, 0.71, 0.09, 13.61]], "highest_potential_energy": {"eV": 24.08, "as_percent_of_the_kick": 67, "fs": 93.5, "the_struck_atom's_distance_from_its_site_Å": 2.12}, "most_kinetic_energy_of_another_atom": {"element": "O", "eV": 7.61, "fs": 32.1}, "closest_approaches_Å": {"Hf–Hf": 2.85, "Hf–O": 1.36, "O–O": 1.23}, "error_of_the_PAW_files_for_two_free_atoms_that_close_as_percent_of_the_kick": {"Hf–O": 2.2, "O–O": 0.3}}, "what_it_leaves_in_r²SCAN": {"kick_eV": 35.7, "the_struck_atom_ends": "on its own site, 0.4 Å from its start", "empty_sites": [{"element": "O", "from_the_struck_atom's_site_Å": 2.56}], "atoms_out_of_place": 2, "those_atoms": [{"atom": "another O (number 41)", "moved_Å": 3.96, "nearest_site": "O", "from_that_site_Å": 0.98, "from_the_nearest_empty_site_or_its_periodic_image_Å": 3.96, "neighbours_Å": [["Hf", 2.05], ["Hf", 2.1], ["Hf", 2.16]]}, {"atom": "another O (number 178)", "moved_Å": 1.42, "nearest_site": "O", "from_that_site_Å": 1.42, "from_the_nearest_empty_site_or_its_periodic_image_Å": 5.86, "neighbours_Å": [["Hf", 2.06], ["Hf", 2.07], ["Hf", 2.19]]}], "atoms_that_took_a_like_atom's_site": 0, "stored_energy_eV": 5.56, "stored_as_percent_of_the_kick": 16}, "energies_by_method": {"about": "Single points in VASP, without spin, on the r²SCAN structures from the kick of 35.7 eV, each less the perfect cell's energy in the same method. They show how far the methods agree on the energies behind the threshold, and aren't thresholds themselves.", "potential_energy_of_its_highest_frame": {"r²SCAN": {"eV": 24.08}, "PBEsol": {"eV": 22.91, "percent_over_r²SCAN": -4.9}, "RPBE": {"eV": 23.35, "percent_over_r²SCAN": -3.0}, "HSE06": {"eV": 24.49, "percent_over_r²SCAN": 1.7}, "with_other_settings": {"r²SCAN on four k-points": {"eV": 24.09, "percent_over_r²SCAN": 0.0}}, "the_methods_agree_on_its_sign": true}, "energy_stored_in_the_relaxed_damage": {"r²SCAN": {"eV": 5.56}, "PBEsol": {"eV": 5.4, "percent_over_r²SCAN": -2.9}, "RPBE": {"eV": 5.46, "percent_over_r²SCAN": -1.7}, "HSE06": {"eV": 5.73, "percent_over_r²SCAN": 3.0}, "with_other_settings": {"r²SCAN on four k-points": {"eV": 5.56, "percent_over_r²SCAN": 0.0}}, "the_methods_agree_on_its_sign": true}, "spin": "In r²SCAN, a start from parallel moments on the atoms around the damage finds no lower state with spin."}, "projectiles_from_r²SCAN's_threshold_for_any_damage": {"about": "The least energy with which each could hand a free atom of this element 34.2 eV, in one head-on collision. These aren't a real ion's thresholds: it loses energy on its way in and pushes on several atoms at once, but in a compound can hand on more by way of another element's atom.", "ions_eV": {"H": 153.0, "He": 53.4, "B": 35.5, "F": 34.5, "Ar": 41.9, "As": 59.0, "Xe": 88.3}, "electron_keV": 207.0}, "structures": {"about": "Lengths are in Å, positions are Cartesian, and atoms are counted from 0.", "primitive_cell": {"symbols": ["Hf", "Hf", "Hf", "Hf", "O", "O", "O", "O", "O", "O", "O", "O"], "cell": [[5.0915, 0.0, -0.0104], [0.0, 5.1587, 0.0], [-0.8572, 0.0, 5.1976]], "positions": [[0.4599, 0.216, 4.1151], [3.7744, 4.9427, 1.0721], [3.3457, 2.7954, 3.6709], [0.8885, 2.3634, 1.5163], [0.2476, 3.8289, 0.1092], [3.9866, 1.3299, 5.078], [4.4152, 1.2495, 2.4792], [-0.181, 3.9092, 2.708], [2.0543, 0.856, 0.8077], [2.1799, 4.3027, 4.3795], [2.6085, 3.4354, 1.7807], [1.6257, 1.7234, 3.4065]]}, "struck_atom_of_the_primitive_cell": 4, "supercell_in_primitive_vectors": [[2, 0, 2], [1, -1, -2], [2, 2, 0]], "struck_atom_of_the_supercell": {"number": 4, "starts_at": [0.249, 3.829, 0.11]}, "supercell_after_the_kick_of_35.7_eV": {"symbols": ["Hf", "Hf", "Hf", "Hf", "O", "O", "O", "O", "O", "O", "O", "O", "Hf", "Hf", "Hf", "Hf", "O", "O", "O", "O", "O", "O", "O", "O", "Hf", "Hf", "Hf", "Hf", "O", "O", "O", "O", "O", "O", "O", "O", "Hf", "Hf", "Hf", "Hf", "O", "O", "O", "O", "O", "O", "O", "O", "Hf", "Hf", "Hf", "Hf", "O", "O", "O", "O", "O", "O", "O", "O", "Hf", "Hf", "Hf", "Hf", "O", "O", "O", "O", "O", "O", "O", "O", "Hf", "Hf", "Hf", "Hf", "O", "O", "O", "O", "O", "O", "O", "O", "Hf", "Hf", "Hf", "Hf", "O", "O", "O", "O", "O", "O", "O", "O", "Hf", "Hf", "Hf", "Hf", "O", "O", "O", "O", "O", "O", "O", "O", "Hf", "Hf", "Hf", "Hf", "O", "O", "O", "O", "O", "O", "O", "O", "Hf", "Hf", "Hf", "Hf", "O", "O", "O", "O", "O", "O", "O", "O", "Hf", "Hf", "Hf", "Hf", "O", "O", "O", "O", "O", "O", "O", "O", "Hf", "Hf", "Hf", "Hf", "O", "O", "O", "O", "O", "O", "O", "O", "Hf", "Hf", "Hf", "Hf", "O", "O", "O", "O", "O", "O", "O", "O", "Hf", "Hf", "Hf", "Hf", "O", "O", "O", "O", "O", "O", "O", "O", "Hf", "Hf", "Hf", "Hf", "O", "O", "O", "O", "O", "O", "O", "O"], "cell": [[8.4685, 0.0, 10.3744], [6.806, -5.1587, -10.4056], [10.183, 10.3175, -0.0208]], "positions": [[0.49, 0.2, 4.13], [3.82, 4.96, 1.05], [3.41, 2.83, 3.71], [0.99, 2.44, 1.65], [0.13, 3.48, 0.07], [3.97, 1.35, 5.07], [4.39, 1.28, 2.44], [-0.17, 3.92, 2.71], [1.89, 0.92, 0.68], [2.19, 4.31, 4.39], [2.66, 3.47, 1.82], [1.68, 1.71, 3.46], [6.42, 0.21, -1.09], [9.7, 4.95, -4.12], [9.29, 2.81, -1.52], [6.84, 2.36, -3.69], [6.18, 3.8, -5.11], [9.91, 1.35, -0.09], [10.34, 1.24, -2.71], [5.81, 3.92, -2.52], [7.98, 0.81, -4.36], [8.18, 4.38, -0.87], [8.6, 3.36, -3.45], [7.55, 1.76, -1.75], [5.58, 0.28, 4.02], [8.87, 4.98, 1.06], [8.44, 2.8, 3.68], [6.01, 2.41, 1.47], [5.37, 3.86, 0.07], [9.07, 1.37, 5.15], [9.47, 1.25, 2.5], [4.94, 3.95, 2.68], [7.1, 0.81, 0.85], [7.3, 4.34, 4.36], [7.73, 3.45, 1.72], [6.64, 1.9, 3.38], [4.78, 0.15, 9.27], [8.04, 4.99, 6.23], [7.5, 2.89, 8.7], [5.09, 2.34, 6.67], [4.5, 3.84, 5.3], [6.53, -1.02, 7.57], [8.64, 1.26, 7.87], [4.06, 3.9, 7.91], [6.32, 0.96, 5.88], [6.38, 4.33, 9.56], [6.8, 3.52, 6.94], [5.92, 1.68, 8.56], [5.56, 5.39, 4.12], [8.74, 10.01, 1.23], [8.42, 7.92, 3.74], [5.94, 7.51, 1.52], [5.33, 8.97, 0.12], [9.1, 6.48, 5.09], [9.51, 6.42, 2.48], [4.89, 9.05, 2.72], [7.19, 6.11, 0.74], [7.22, 9.38, 4.47], [7.57, 8.66, 1.98], [6.73, 6.83, 3.38], [11.45, 0.23, -1.08], [14.8, 4.93, -4.13], [14.36, 2.78, -1.53], [11.91, 2.37, -3.68], [11.28, 3.81, -5.09], [15.03, 1.22, -0.15], [15.45, 1.27, -2.74], [10.86, 3.91, -2.49], [13.13, 0.92, -4.42], [13.2, 4.3, -0.83], [13.62, 3.45, -3.39], [12.64, 1.71, -1.79], [10.59, 0.19, 4.12], [13.94, 4.93, 1.05], [13.51, 2.78, 3.65], [11.05, 2.37, 1.52], [10.43, 3.87, 0.11], [14.17, 1.31, 5.05], [14.58, 1.23, 2.45], [10.0, 3.91, 2.7], [12.23, 0.86, 0.81], [12.4, 4.35, 4.33], [12.77, 3.43, 1.76], [11.78, 1.73, 3.41], [9.93, 0.15, 9.2], [13.16, 5.01, 6.25], [12.72, 2.82, 8.82], [10.24, 2.37, 6.7], [9.6, 3.84, 5.29], [13.29, 1.34, 10.24], [13.76, 1.25, 7.65], [9.15, 3.95, 7.86], [11.4, 0.86, 5.99], [11.49, 4.25, 9.58], [11.96, 3.47, 6.94], [11.04, 1.7, 8.53], [11.49, 5.4, -1.1], [14.81, 10.09, -4.15], [14.43, 7.9, -1.58], [11.91, 7.51, -3.72], [11.35, 9.02, -5.1], [15.04, 6.45, -0.17], [15.48, 6.41, -2.76], [10.86, 9.02, -2.53], [13.14, 6.05, -4.42], [13.27, 9.44, -0.86], [13.65, 8.6, -3.43], [12.68, 6.88, -1.82], [10.68, 5.37, 4.09], [13.98, 10.12, 1.04], [13.57, 7.96, 3.65], [11.09, 7.55, 1.52], [10.38, 9.22, 0.09], [14.19, 6.53, 5.03], [14.56, 6.41, 2.43], [9.96, 9.04, 2.74], [12.26, 6.06, 0.79], [12.36, 9.42, 4.38], [12.75, 8.69, 1.75], [11.82, 6.91, 3.37], [9.82, 5.38, 9.27], [13.12, 10.07, 6.26], [12.71, 7.94, 8.82], [10.23, 7.53, 6.7], [9.58, 8.98, 5.31], [13.31, 6.47, 10.25], [13.77, 6.43, 7.66], [9.14, 9.05, 7.9], [11.4, 6.03, 5.98], [11.5, 9.42, 9.56], [11.91, 8.6, 6.96], [10.96, 6.85, 8.58], [15.73, 0.21, 4.1], [19.05, 4.92, 1.05], [18.6, 2.8, 3.66], [16.15, 2.33, 1.49], [15.5, 3.77, 0.08], [19.25, 1.31, 5.06], [19.67, 1.26, 2.45], [15.09, 3.89, 2.67], [17.31, 0.8, 0.79], [17.47, 4.33, 4.33], [17.88, 3.39, 1.74], [16.88, 1.72, 3.4], [16.62, 5.34, -1.12], [19.9, 10.1, -4.14], [19.49, 7.93, -1.54], [17.04, 7.51, -3.73], [16.38, 8.97, -5.13], [20.17, 6.44, -0.17], [20.57, 6.4, -2.77], [15.98, 9.06, -2.52], [18.19, 5.98, -4.41], [18.32, 9.47, -0.85], [18.77, 8.56, -3.45], [17.77, 6.87, -1.81], [15.71, 5.34, 4.09], [19.01, 10.06, 1.1], [18.49, 7.96, 3.77], [16.16, 7.49, 1.46], [15.5, 8.98, 0.07], [19.32, 6.43, 5.05], [19.68, 6.39, 2.45], [15.09, 9.09, 2.63], [17.31, 5.96, 0.79], [17.6, 9.8, 4.03], [17.89, 8.51, 1.72], [16.83, 6.86, 3.36], [14.93, 5.45, 9.21], [18.07, 10.0, 6.18], [17.76, 8.08, 8.9], [15.64, 7.69, 6.59], [14.73, 9.07, 5.24], [18.44, 6.6, 10.28], [18.82, 6.41, 7.66], [14.18, 9.06, 7.87], [16.36, 5.83, 6.04], [16.43, 9.23, 9.92], [17.44, 8.09, 5.68], [16.15, 6.91, 8.47], [20.82, 5.36, 4.08], [24.1, 10.07, 1.02], [23.69, 7.95, 3.62], [21.21, 7.51, 1.49], [20.6, 8.98, 0.09], [24.37, 6.47, 4.99], [24.84, 6.43, 2.33], [20.17, 9.04, 2.69], [22.52, 6.13, 0.71], [22.53, 9.43, 4.35], [22.93, 8.62, 1.77], [22.05, 6.79, 3.33]]}}, "run_times": ["r²SCAN relaxation of the crystal's own cell in VASP (12 atoms): 1,256 s on 16 vCPUs (AMD EPYC).", "r²SCAN relaxation in VASP (192 atoms): 913 s on 32 vCPUs (AMD EPYC).", "a leg of a r²SCAN trajectory in VASP, 12 runs (192 atoms): 748 to 7,302 s each on 32 vCPUs (AMD EPYC, Intel Xeon).", "r²SCAN relaxation after a trajectory, in VASP (192 atoms): 877 s on 32 vCPUs (AMD EPYC).", "single points in VASP (r²SCAN, PBEsol, RPBE), 3 runs (192 atoms): 251 to 444 s each on 32 vCPUs (AMD EPYC, Intel Xeon).", "single point in VASP (r²SCAN), 4 runs (192 atoms): 298 to 1,182 s each on 32 vCPUs (AMD EPYC, Intel Xeon).", "single points in VASP (r²SCAN, HSE06), 3 runs (192 atoms): 2,077 to 3,193 s each on 32 vCPUs (AMD EPYC, Intel Xeon).", "r²SCAN single point in VASP, with Bader's charges by critic2 (192 atoms): 284 s on 32 vCPUs (AMD EPYC)."]}